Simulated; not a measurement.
{"formula": "Li6RuH8", "space_group": "Fm-3m", "property": "effective masses", "method": {"name": "r²SCAN without spin–orbit coupling or phonons, as the bare bands' conductivity masses, averaged over each edge's carriers at 300 K", "program": "The DFT code and BoltzTraP2 26.3.1", "known_error": "We have no test on the edges of a gap that may lie between d levels, whose masses depend strongly on the functional."}, "notes": ["The distance to the next band is the least at one k-point, among the states within 0.1 eV of the edge.", "The remaining notes are on the crystal's structure and ground state.", "The gap in r²SCAN is typically 20 to 30% too narrow, by our tests."], "values": {"electron_mass_mₑ": 0.5, "electron_density_of_states_mass_mₑ": 1.0, "effective_density_of_conduction_states_at_300_K_per_cm3": 2.6e+19, "conduction_bottom_at": "X", "distance_to_the_next_conduction_band_eV": 3.13, "hole_mass_mₑ": 2.5, "hole_density_of_states_mass_mₑ": 5.4, "effective_density_of_valence_states_at_300_K_per_cm3": 3.1e+20, "valence_top_at": "X", "distance_to_the_next_valence_band_eV": 0.21}, "structure": {"cell": {"a": 7.953}, "sites": [["Li", "24d", 0, 0.25, 0.25], ["Ru", "4a", 0, 0, 0], ["H", "8c", 0.25, 0.25, 0.25], ["H", "24e", 0.2173, 0, 0]], "relaxed_in": "r²SCAN", "starting_structure": "a calculated one, made by putting other elements into a structure from the Materials Project or the Crystallography Open Database and relaxing it with the learned potential PET-OMat"}, "ground_state": {"method": "r²SCAN", "program": "dft", "energy_above_hull_meV_per_atom": 13, "magnetic_order": "none"}, "run_times": {"this_property": ["r²SCAN single point with band energies, 4 runs (15 atoms, 4×4×4 k-mesh): from 5 s (bands at 22 k-points) to 8 s (bands at 99 k-points) on 4 vCPUs (Intel Xeon), summing to 26 s.", "r²SCAN single point with band energies, 2 runs (15 atoms, 4×4×4 k-mesh, bands at 320 k-points): 5 to 8 s each on 16 vCPUs (Intel Xeon).", "BoltzTraP2, band interpolation and Boltzmann transport (15 atoms, 3 bands, 220 irreducible k-points): 9 s on 4 vCPUs (AMD EPYC).", "Together these used 5.8 vCPU-minutes."]}}